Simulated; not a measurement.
{"formula": "MnGaTaO6", "space_group": "P4_2nm", "property": "piezoelectric response", "method": {"name": "r²SCAN+U (U = 1.7 eV on Mn), from the Berry phases and stresses of strained cells, the Born charges and the vibrations at Γ, at 0 K, with those charges from Berry phases, and with the electronic permittivity in HSE06, in its magnetic order", "program": "dft", "known_error": "In our tests of r²SCAN on three crystals like wurtzite, d₃₃ was 2 to 20% from the measured one, and a soft crystal's coefficients, or those whose electrons' and atoms' parts largely cancel, can be much further off; none of those tests was on a magnet."}, "notes": ["Perturbation theory here doesn't take r²SCAN with spin, so the electronic permittivity, on which k² and g rest in part, is HSE06's. In our tests HSE06's electronic permittivity was 5% below the measured one in MnO, and 7 to 25% below PBEsol+U's in four oxides.", "The coefficients are the independent ones of one domain, in Voigt's notation, with x along a and y in the plane of a and b. e is for a held strain, and d for a free crystal. Both change sign in the inverted crystal.", "The values leave out spin–orbit coupling.", "The remaining notes are on the crystal's structure and ground state.", "In our tests on oxides, the gap in r²SCAN with a U missed measured ones by 0.5 eV on average, and was about as often too wide as too narrow.", "r²SCAN+U can choose the wrong magnetic order, or give one to a crystal that really has none."], "structure": {"cell": {"a": 4.565, "c": 8.905}, "sites": [["Mn", "2a", 0, 0, 0], ["Ga", "2a", 0, 0, 0.3319], ["Ta", "2a", 0, 0, 0.6653], ["O", "4c", 0.1912, 0.1912, 0.1617], ["O", "4c", 0.1933, 0.1933, 0.8374], ["O", "4c", 0.2044, 0.2044, 0.5012]], "relaxed_in": "r²SCAN+U (U = 1.7 eV on Mn)", "starting_structure": "a calculated one from the Alexandria database"}, "values": {"largest_longitudinal_e_C_per_m2": 0.42, "largest_longitudinal_d_pC_per_N": 1.4, "largest_shear_d_pC_per_N": 3.2, "size_of_hydrostatic_d_pC_per_N": 1.0, "largest_longitudinal_g_mV_m_per_N": 6.7, "largest_thickness_coupling_k2_percent": 0.2, "largest_shear_thickness_coupling_k2_percent": 0.6, "largest_clamped_film_e31f_C_per_m2": 0.49, "largest_harvesting_figure_GPa": 1.1, "e_C_per_m2": {"e15": -0.4, "e31": -0.34, "e33": 0.13}, "d_pC_per_N": {"d15": -3.2, "d31": -0.9, "d33": 0.9}, "elastic_constants_GPa": {"C11": 308, "C12": 205, "C13": 160, "C33": 481, "C44": 126, "C66": 218}}, "ground_state": {"method": "r²SCAN+U", "program": "dft", "energy_above_hull_meV_per_atom": 26, "magnetic_order": "antiferromagnetic"}, "notes_on_the_results": {"notes": ["The longitudinal e is largest in size along any direction 57° from c, at −0.42 C/m². Of that, +0.07 comes from the electrons with the atoms held, and −0.49 from the atoms' shifts, to which the vibration at 226 cm⁻¹ (50% Ga, 38% O and 10% Mn, by kinetic energy) gives −0.29.", "A plate's most nearly longitudinal thickness vibration has a coupling k² of up to 0.2%, with the plate's normal along (x, y, z) = (0.88, 0.00, 0.47). Along it, the static permittivity with the cell held is 24.3, and the stiffness against stretching is 352 GPa. A shear thickness vibration's k² is up to 0.6%, with the normal along any direction normal to c. Its motion is along (x, y, z) = (0.00, 0.00, 1.00) if the normal lies along x, with an e of 0.40 C/m² in size and a stiffness at zero field of 126 GPa. The static permittivity along that normal is 24.4.", "In a film that its substrate holds in the plane, the transverse coefficient e₃₁,f, which is the charge on its faces for a stretch in the plane, is up to 0.49 C/m² in size, with the film's normal along (x, y, z) = (0.88, 0.00, 0.47). With that normal, e₃₁,f is +0.49 C/m² for a stretch along (x, y, z) = (−0.47, 0.00, 0.88), against +0.04 for one across that. Of the +0.49, −0.14 comes from the electrons with the atoms held, and +0.63 from the atoms' shifts, to which the vibration at 226 cm⁻¹ (50% Ga, 38% O and 10% Mn, by kinetic energy) gives +0.41. The harvesting figure e₃₁,f²/ε is up to 1.1 GPa, with the normal along (x, y, z) = (0.88, 0.00, 0.47), where the film's relative permittivity is 24.4.", "In size, the largest longitudinal d is 1.4 pC/N, along any direction 58° from c. The largest voltage coefficient g of a plate with electrodes on its faces, which is d over the free crystal's permittivity, both along its normal, is 6.7 mV m/N, along any direction 58° from c. The largest shear coefficient of any cut is 3.2 pC/N in size, with the field along any direction normal to c, and the shear in a plane that contains the field. The hydrostatic coefficient, which is the polarisation that an equal pressure on all sides gives, is 1.0 pC/N in size. For a field along the polar axis, in whichever sense gives the larger result, the least of the three principal strain coefficients is −0.9 pC/N.", "For comparison, the crystal was relaxed again and calculated wholly in PBEsol, with a U of 3.9 eV on Mn. Its volume there is 0.2% larger. Its gap on the k-mesh is then 0.94 eV. That gives a largest longitudinal e of 0.42 C/m² and d of 1.6 pC/N. That relaxation, and any run in PBEsol with phonons or Berry phases, count in this record's times, but not in its values."]}, "run_times": {"this_property": ["r²SCAN+U finite-difference Γ-point phonons with their ground state (36 atoms, 75 k-points, spin-polarised): 8.4 min on 16 vCPUs (AMD EPYC).", "r²SCAN+U single point with Berry-phase polarisation, 27 runs (36 atoms, spin-polarised): from 26 s to 6.3 min (both of those: 6×6×6 k-mesh) on 16 vCPUs, summing to 60 min.", "HSE06 single point (36 atoms, 32 k-points, spin-polarised): 2.7 min on 16 vCPUs (Intel Xeon).", "HSE06 DFPT permittivity and Born charges with their ground state (36 atoms, 32 k-points, further k-points of its own for the field's response, spin-polarised): 16 min on 32 vCPUs (Intel Xeon).", "PBEsol+U single point (36 atoms, 32 k-points, spin-polarised): 21 s on 4 vCPUs (AMD EPYC).", "PBEsol+U single point, 2 runs (36 atoms, spin-polarised): 22 s (128 k-points) and 22 s (147 k-points) on 16 vCPUs (AMD EPYC).", "PBEsol+U relaxation (36 atoms, 75 k-points, spin-polarised, 5 steps): 27 s on 16 vCPUs (AMD EPYC).", "PBEsol+U single point with band energies, 2 runs (36 atoms, 147 k-points, spin-polarised): 21 s (bands at 3 k-points) and 36 s (bands at 38 k-points) on 16 vCPUs (AMD EPYC).", "PBEsol+U DFPT Γ-point phonons, permittivity and Born charges with their ground state (36 atoms, 75 k-points, further k-points of its own for the field's response, spin-polarised): 8.2 min on 16 vCPUs (Intel Xeon).", "PBEsol+U single point with Berry-phase polarisation, 5 runs (36 atoms, 7×7×7 k-mesh, spin-polarised): 35 to 95 s each on 16 vCPUs (AMD EPYC), summing to 4.3 min.", "Together these used 31 vCPU-hours."]}}